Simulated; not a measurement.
{"formula": "K8P2Po", "space_group": "Immm", "property": "spin–orbit splittings at the band edges", "method": {"name": "r²SCAN with spin–orbit coupling", "program": "dft", "known_error": "In our tests on 11 semiconductors with no atom heavier than tellurium, r²SCAN's split-off energies were typically 5% under the measured ones (in Carrier and Wei, arXiv:cond-mat/0403409), while its gaps are usually too narrow, and its spin splittings have had only one test against measurement (Sakano et al., arXiv:1205.3005)."}, "notes": ["The bands, and so the gap, were made self-consistent with spin–orbit coupling, with no atom moved.", "The crystal has an inversion, which with time reversal keeps every level twofold, so no band's spins are split.", "Coordinates of k are in the reciprocal axes of the conventional cell.", "The remaining notes are on the crystal's structure and ground state.", "Nearly all the compounds of Po from which the hull is built are copies of like elements' compounds, so a missing competing phase is likelier than usual."], "caution": "The crystal's structure or ground state is in some doubt; see the notes after the results.", "values": {"r²SCAN_gap_without_the_coupling_eV": 0.87, "r²SCAN_gap_with_the_coupling_eV": 0.87, "valence_top_at": "near k = (0.35, 0, 1)", "conduction_bottom_at": "Γ", "valence_spin_splitting_meV": 0, "valence_spin_splitting_coefficient_α_eV_Å": 0, "conduction_spin_splitting_meV": 0, "conduction_spin_splitting_coefficient_α_eV_Å": 0}, "structure": {"cell": {"a": 5.444, "b": 8.374, "c": 16.658}, "sites": [["K", "4g", 0, 0.304, 0], ["K", "4i", 0, 0, 0.1691], ["K", "8l", 0, 0.2223, 0.3361], ["P", "4j", 0.5, 0, 0.3177], ["Po", "2b", 0, 0.5, 0.5]], "relaxed_in": "r²SCAN+rVV10", "starting_structure": "a guess, made by putting other elements into another crystal's structure, with its cell estimated from like compounds, by learned potentials and a fit to DFT's volumes"}, "ground_state": {"method": "r²SCAN+rVV10", "program": "dft", "energy_above_hull_meV_per_atom": 9, "magnetic_order": "none"}, "notes_on_the_results": {"notes": ["Without the coupling, neither edge is a threefold level that lies clear of the other bands, so no split-off energy is given.", "The remaining notes are on the crystal's structure and ground state.", "Spin–orbit coupling narrows the gap in r²SCAN+rVV10 little, if at all. In our tests on such compounds of Pb, Bi or Po, that gap was typically 20 to 30% narrower than HSE06's, which may itself be too wide."]}, "run_times": {"this_property": ["r²SCAN single point, 2 runs (11 atoms): 13 s (24 k-points) and 28 s (120 k-points) on 4 vCPUs (Intel Xeon).", "r²SCAN single point with band energies (11 atoms, 60 k-points, bands at 79 k-points): 18 s on 16 vCPUs (Intel Xeon).", "r²SCAN single point with band energies, 2 runs (11 atoms, 60 k-points): 28 s (bands at 10 k-points) and 30 s (bands at 23 k-points) on 4 vCPUs (Intel Xeon).", "r²SCAN+SOC single point with band energies (11 atoms, 48 k-points, with a search for the band edges over many further k-points): 4.8 min on 16 vCPUs (Intel Xeon).", "Together these used 88 vCPU-minutes."]}}